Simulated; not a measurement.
{"material": "amorphous Al₆₄Hf₃₆ oxide", "nominal_atomic_percent": {"Al": 23.88, "Hf": 13.43, "O": 62.69}, "how_its_cells_were_made": "The learned potential PET-MAD-S 1.6 cooled 6 melts of about 100 atoms (starting temperature 4100 to 4300 K) at 89 to 95 K/ps, with its pressure corrected to DFT's, to 45% of their starting temperature, and then to 300 K in a few ps. VASP, in r²SCAN+rVV10 without spin, then relaxed each glass's atoms and volume at 0 K. Springs kept the hot anions from pairing. So fast a quench leaves more disorder than a real glass has, and the composition may really crystallise or unmix.", "cell": "Number 2 of 6. One cell's values scatter about the glass's.", "atoms_in_the_cell": {"Al": 24, "Hf": 14, "O": 64}, "structure": {"method": "A learned potential's quench, last relaxed in r²SCAN+rVV10 by our DFT code.", "cubic_cell_side_angstrom": 10.545, "positions_angstrom": {"Al": [[10.27, 3.46, 2.03], [5.14, 9.27, 3.05], [7.17, 10.35, 5.24], [0.78, 7.08, 9.35], [4.54, 6.65, 1.43], [10.26, 5.39, 3.98], [7.54, 4.89, 2.94], [1.97, 9.91, 6.69], [9.17, 8.92, 0.05], [7.97, 6.21, 5.88], [4.31, 0.22, 5.09], [2.74, 1.89, 2.3], [6.54, 4.93, 8.31], [2.93, 2.4, 5.54], [3.34, 1.67, 9.33], [0.61, 6.58, 1.38], [5.82, 2.17, 8.48], [4.04, 7.29, 4.63], [4.95, 10.17, 7.88], [5.52, 0.25, 0.14], [7.33, 7.98, 8.61], [8.01, 0.45, 8.07], [7.35, 6.51, 0.26], [0.2, 0.6, 9.06]], "Hf": [[2.86, 9.17, 0.51], [3.96, 5.03, 6.83], [0.96, 8.4, 3.88], [1.09, 3.75, 9.96], [0.75, 5.25, 6.84], [0.15, 0.37, 1.84], [2.65, 4.83, 3.52], [6.19, 2.01, 2.87], [8.13, 2.49, 0.23], [4.84, 3.92, 0.48], [3.84, 7.55, 8.43], [8.31, 7.97, 3.12], [9.75, 8.68, 6.75], [6.47, 3.0, 5.77]], "O": [[4.15, 5.06, 4.79], [1.65, 8.07, 1.79], [1.21, 2.52, 1.5], [10.5, 7.01, 7.81], [6.51, 3.8, 3.92], [2.64, 0.66, 5.69], [5.81, 5.74, 0.64], [3.9, 9.09, 4.43], [5.66, 10.29, 6.18], [8.04, 6.26, 1.82], [7.53, 6.31, 4.19], [8.73, 9.26, 8.74], [2.48, 3.65, 6.66], [9.32, 1.85, 1.89], [3.97, 7.52, 0.05], [1.18, 8.58, 5.87], [2.41, 6.85, 4.02], [4.96, 7.4, 2.96], [8.42, 10.3, 6.47], [9.72, 3.78, 0.33], [6.95, 3.59, 1.55], [3.43, 9.33, 7.42], [4.94, 5.76, 8.55], [3.15, 3.52, 9.89], [0.82, 4.98, 2.32], [10.24, 6.95, 3.03], [2.01, 8.33, 9.35], [7.22, 4.84, 6.63], [0.21, 4.04, 8.25], [6.8, 3.53, 9.47], [9.44, 8.53, 4.7], [7.89, 7.65, 6.88], [0.69, 10.31, 3.59], [7.21, 1.91, 7.31], [4.89, 9.58, 1.31], [1.31, 5.73, 10.39], [2.34, 0.32, 1.62], [3.62, 5.16, 1.73], [4.3, 1.36, 7.85], [9.67, 5.85, 5.64], [3.85, 10.45, 9.78], [9.2, 9.35, 1.84], [2.39, 6.07, 7.73], [9.18, 4.19, 3.27], [6.43, 0.35, 9.02], [4.99, 2.01, 10.18], [1.08, 4.74, 4.87], [0.47, 10.28, 7.57], [4.92, 0.5, 3.42], [10.12, 7.41, 0.1], [7.47, 8.24, 0.01], [2.46, 2.74, 3.84], [4.34, 2.64, 2.01], [7.54, 6.2, 9.08], [4.68, 2.17, 5.28], [4.37, 7.01, 6.35], [0.11, 10.11, 10.49], [5.65, 8.55, 8.42], [6.86, 1.03, 1.14], [6.86, 9.24, 3.82], [1.54, 1.69, 9.3], [7.24, 1.43, 4.54], [9.1, 1.36, 9.22], [5.32, 3.63, 7.44]]}}, "density": {"method": "The volume that VASP's r²SCAN+rVV10 gave after the learned potential's quench.", "known_error": "It was 4% from the measured density (root mean square) in 45 oxide glasses and dense films.", "g_per_cm3": 5.91}, "thermal_conductivity": {"method": "Calculated by the harmonic theory of Allen and Feldman, in r²SCAN+rVV10 without spin, by our plane-wave PAW DFT code. That relaxed the cell's atoms again at its volume, to 0.003 eV/Å, and found its force constants by perturbation theory, at 500 eV and Γ. They were interpolated to 4×4×4 wavevectors, with the long-ranged forces of the Born charges. A mode's diffusivity sums its couplings to the others by the heat flux, and we gave that sum's delta function a Gaussian's standard deviation of 1.4 meV, which is four spacings of the lower half of the modes. The modes have Bose–Einstein statistics, and the structure is frozen at every temperature. Anharmonicity, the long free paths of sound waves, any electrons' heat and a film's interfaces are left out.", "known_error": "It usually reads low, and it failed its check on films. For about 55 bulk oxide glasses at room temperature, it gave a median 0.8 of the measured value, and 0.65 to 1.1 for eight in ten. About a quarter of those were measured as diffusivities, which we multiplied by our own heat capacities. For 19 oxide and nitride films the median was 0.8 too, but that range was 0.5 to 1.6, and it predicted the changes between one laboratory's films no better than assuming none. In–Zn and In–Ga–Zn oxides read 0.45 to 0.75, and no oxide of Hf or Zr could be checked. Other temperatures are nearly unchecked, and the cold values can be much lower still, as Si₃N₄'s was at 100 K.", "at_300_k_w_per_m_k": 0.916, "along_x_y_and_z_at_300_k_w_per_m_k": [0.857, 0.919, 0.971], "by_temperature_w_per_m_k": {"100 K": 0.347, "150 K": 0.54, "200 K": 0.7, "250 K": 0.823, "300 K": 0.916, "400 K": 1.04, "500 K": 1.11, "600 K": 1.15}}, "dielectric_response": {"method": "Perturbation theory in r²SCAN+rVV10 by our DFT code, on a shifted 2×2×2 mesh, with the ions' part from the harmonic modes at Γ. One soft mode can dominate that part in a cell.", "known_error": "These weren't themselves checked against measurements. In 356 oxide cells both constants were a median 2% above those of a method in VASP, whose static constant erred by about 25% against measured oxides. That one was 1.6 to 1.8 times too high for five of nine films with much La or Zr, and only 0.4 to 0.6 of the four highest measured constants, those of Nb₂O₅, SrTa₂O₆, LaLuO₃ and a bismuth borate.", "electronic_dielectric_constant": 3.41, "static_dielectric_constant": 13.3, "mean_born_charges_e": {"Al": 2.88, "Hf": 4.65, "O": -2.1}}, "run_times": ["r²SCAN+rVV10 relaxation, perturbation theory with a field and Allen–Feldman sums in our DFT code (102 atoms): 518 s on 16 vCPUs (AMD EPYC)."]}